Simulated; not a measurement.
{"formula": "Ca2CdCl6", "space_group": "C2/m", "property": "refractive index and optical absorption", "method": {"name": "r²SCAN+rVV10 by independent particles, moved to HSE06's gap, without excitons, local fields, phonons or spin–orbit coupling", "program": "dft", "known_error": "In our tests on 54 crystals with direct gaps over 1.2 eV, it missed the refractive index measured below the gap by 3% on average, while Abbe numbers were about a quarter too high, and absorption near the edge was often only half the measured."}, "notes": ["Local fields would lower the index and the absorption most for light polarised perpendicular to its layers. In our tests on four layered semiconductors, that index less the one within the layers was 0.2 to 0.6 too high, so a large birefringence may be half the real one, and a small one many times too small or of the wrong sign.", "The onsets rest on HSE06's gap, which is too narrow in such halides, and leave out excitons, which lower a real edge and so take back part of that error. In our tests on five, that gap lay from 1.5 eV under the measured edge of absorption to 0.3 above it.", "The remaining notes are on the crystal's structure and ground state.", "The gap of a halide in r²SCAN+rVV10 is typically 25 to 35% too narrow, by our tests."], "caution": "The crystal's structure or ground state is in some doubt; see the notes after the results.", "values": {"refractive_index_at_long_wavelengths": 1.73, "electronic_permittivity": 2.98, "refractive_index_at_589_nm": 1.75, "refractive_index_at_589_nm_by_polarisation": {"at 30° from a": 1.72, "at 40° from c": 1.76, "along b": 1.77}, "birefringence_at_long_wavelengths": 0.045, "birefringence_at_589_nm": 0.048, "abbe_number": 42, "onset_of_direct_absorption_at_1_per_μm_eV": 5.54, "onset_above_band_gap_eV": 0.17, "onset_of_direct_absorption_at_10_per_μm_eV": 6.33, "direct_absorption_at_589_nm_per_μm": 0, "efficiency_of_an_ideal_solar_cell_0.5_μm_thick_by_direct_absorption_percent": 0.0}, "structure": {"cell": {"a": 13.457, "b": 3.993, "c": 9.038, "beta": 99.56}, "sites": [["Ca", "4i", 0.3338, 0, 0.6725], ["Cd", "2a", 0, 0, 0], ["Cl", "4i", 0.0259, 0, 0.2951], ["Cl", "4i", 0.3054, 0, 0.3653], ["Cl", "4i", 0.3668, 0, 0.98]], "relaxed_in": "r²SCAN+rVV10", "starting_structure": "a calculated one from the Alexandria database"}, "ground_state": {"method": "r²SCAN+rVV10", "program": "dft", "energy_above_hull_meV_per_atom": 31, "magnetic_order": "none"}, "notes_on_the_results": {"notes": ["Every transition is moved up by 0.84 eV, which makes the least direct gap 5.38 eV, as in HSE06. That is also its band gap, to within 0.02 eV.", "The transition across r²SCAN+rVV10's least direct gap, at Γ, is allowed: its Kane energy 2|p|²/m is 1.08 eV, as a mean over polarisations.", "Some polarisation reaches 1 per μm at 5.40 eV, and at 5.80 eV all of them do, a spread of 0.40 eV. The first polarisation lies at 27° from a and the last at 24° from c, 78° apart.", "Up to 12 eV, the mean ε₂, smoothed by 0.1 eV, has peaks of 4.4 at 8.5 eV and 5.3 at 9.9 eV.", "The remaining notes are on the crystal's structure and ground state.", "Started from a learned potential's guess instead, DFT relaxes the crystal into another form, with space group C2/m and 26.42 Å³ per atom, which is 4 meV per atom lower."]}, "run_times": {"this_property": ["HSE06 single point with band energies (9 atoms, 24 k-points, bands at 4 k-points): 9 s on 16 vCPUs (Intel Xeon).", "r²SCAN+rVV10 single point with independent-particle optics (9 atoms, 81 k-points, 95 bands, k·p interpolation between the k-points): 32 s on 4 vCPUs (AMD EPYC).", "r²SCAN+rVV10 single point with independent-particle optics (9 atoms, 81 k-points, 1 k-point for the optics, 35 empty bands): 16 s on 4 vCPUs (AMD EPYC).", "Together these used 5.6 vCPU-minutes."]}}